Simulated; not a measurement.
{"formula": "RbLiSr2Br6", "space_group": "R3", "property": "spin–orbit splittings at the band edges", "method": {"name": "r²SCAN with spin–orbit coupling", "program": "dft", "known_error": "In our tests on 11 semiconductors with no atom heavier than tellurium, r²SCAN's split-off energies were typically 5% under the measured ones (in Carrier and Wei, arXiv:cond-mat/0403409), while its gaps are usually too narrow, and its spin splittings have had only one test against measurement (Sakano et al., arXiv:1205.3005)."}, "notes": ["The bands, and so the gap, were made self-consistent with spin–orbit coupling, with no atom moved.", "The remaining notes are on the crystal's structure and ground state.", "The gap of a halide in r²SCAN+rVV10 is typically 25 to 35% too narrow, by our tests."], "structure": {"cell": {"a": 7.693, "c": 20.519}, "sites": [["Rb", "3a", 0, 0, 0], ["Li", "3a", 0, 0, 0.4725], ["Sr", "3a", 0, 0, 0.2797], ["Sr", "3a", 0, 0, 0.795], ["Br", "9b", 0.0162, 0.3293, 0.5466], ["Br", "9b", 0.0309, 0.6164, 0.0523]], "relaxed_in": "r²SCAN+rVV10", "starting_structure": "a calculated one from the Alexandria database"}, "values": {"r²SCAN_gap_without_the_coupling_eV": 5.22, "r²SCAN_gap_with_the_coupling_eV": 5.08, "valence_top_at": "Γ", "conduction_bottom_at": "Γ", "valence_spin_splitting_meV": 0, "valence_spin_splitting_coefficient_α_eV_Å": "under 0.05", "conduction_spin_splitting_meV": 0, "conduction_spin_splitting_coefficient_α_eV_Å": "under 0.05"}, "ground_state": {"method": "r²SCAN+rVV10", "program": "dft", "energy_above_hull_meV_per_atom": 90, "magnetic_order": "none"}, "notes_on_the_results": {"notes": ["Without the coupling, neither edge is a threefold level that lies clear of the other bands, so no split-off energy is given.", "Spins at the valence edge: the band's two branches lie within 1 meV of each other. Near Γ they have no splitting that is linear in k, or one with a coefficient under 0.05 eV Å. The fit gives about 0.036, which is too small to be resolved here.", "Spins at the conduction edge: the band's two branches lie within 1 meV of each other. Near Γ they have no splitting that is linear in k, or one with a coefficient under 0.05 eV Å. The fit gives about 0.007, which is too small to be resolved here."]}, "run_times": {"this_property": ["r²SCAN single point, 2 runs (10 atoms): 9 s (3×3×3 k-mesh) and 13 s (5×5×5 k-mesh) on 4 vCPUs (Intel Xeon).", "r²SCAN single point with band energies, 2 runs (10 atoms, 3×3×3 k-mesh): 18 s (bands at 25 k-points) and 27 s (bands at 51 k-points) on 4 vCPUs (Intel Xeon).", "r²SCAN+SOC single point with band energies (10 atoms, 3×3×3 k-mesh, with a search for the band edges over many further k-points): 33 s on 16 vCPUs (Intel Xeon).", "Together these used 13 vCPU-minutes."]}}